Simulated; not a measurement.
{"property": "core-level binding energies and their shifts (XPS)", "surface": "fluorinated anatase TiO₂(101), with 5.2 terminal F and 5.2 bridging F per nm²", "species": "SiH2I2 (diiodosilane), after a reaction on the surface. It is split into FH2ISi (with F from the slab, with no bond to the surface) and I (bonded to the surface's Ti). Within the adsorbate 1 I–Si bond opened. Within the slab 1 Ti–F bond opened.", "structure_from": "r²SCAN+rVV10 in our DFT code relaxed it, after a search with a learned potential. That search was for the whole adsorbate and met this product on the way, so other products may lie lower, and the barrier to it wasn't calculated. In that functional it lies at -0.69 eV from the clean slab and the free adsorbate.", "series": ["Core levels of the products of the adsorption of SiH2I2 on fluorinated crystalline oxides, changing the oxide"], "slab": "The slab was cut from the bulk crystal, with 4 corrugated layers, of which the lowest is held. Some of the top layer's O were each exchanged for two F, at places that were sought with the learned potential PET-MAD and ranked in r²SCAN+rVV10. Its back has the same ending, which is held too. Here its cell has 24 F, 48 Ti, 84 O, Si, 2 H and 2 I in all, on 1.16 nm², which makes 0.86 of the added species per nm².", "definition": "A binding energy is the energy that takes one electron out of that atom's core shell, with the other electrons relaxed and the nuclei held, as in the main line of an X-ray photoelectron spectrum (XPS). It counts from the clean face's vacuum level, with the substrate's own lines held where they are on the clean face, as spectra are aligned in practice. A measured spectrum counts from the sample's Fermi level, and so lies several eV lower, so it's the distances between the lines here, the substrate's included, that compare with one. A shift is this line less the other, so that a positive one is a higher binding energy. Its initial-state part is the change in the depth of the shell's Kohn–Sham level without a hole, and its final-state part is the rest, which is negative where the hole is better screened. Satellites, multiplets and vibrations are left out.", "method": "Plane-wave PAW DFT in VASP 6.6.1, in r²SCAN, HSE06 and PBEsol, all on that one structure, with a cutoff of 450 eV, real-space projectors, Gaussian smearing of 0.05 eV, the Γ point, and the Coulomb kernel cut off across the vacuum. The PAW files are F, Ti_sv, O, Si_GW, H and I. Each energy is the difference of two self-consistent total energies, with and without the hole (ΔSCF). The hole is spherical and has no spin, and the rest of the core is frozen. The runs have no spin. The electron leaves the slab. Our own classical correction turns the thin slab, with a hole in every cell, into a thick solid with one hole. It treats the hole as a charge in a layered dielectric (after Komsa and Pasquarello, Phys. Rev. Lett. 110, 095505, 2013), whose permittivity is the slab's own answer to a field in r²SCAN. With a hole the bands' fillings are held, with few or no empty bands, so VASP's warnings of too few bands and of their order are expected. The energy is minimised until a step gains under 3 meV, or for at most 16 steps (twice, if those still gain over 30), in PBEsol from the ground state's orbitals, and then in each other functional from the last one's. That aims at the state which grows out of the ground state, though where the hole pulls an empty level down, electrons can drift into it. Charges are Bader's, from critic2, and count the hole's own. They're only a rough guide to a shift, since a hole makes its atom's basin swell, and the border between two atoms of one element moves easily. So a species' gain of Bader electrons overstates what the hole draws from the slab, most of all where its atom is bonded to the surface. A bond here is a distance within about 0.4 Å of the sum of two covalent radii. For H that is 0.3 Å, so a line's fragment may be named without an H that bridges to the surface.", "scale": "The calculation gives only differences, so each functional is made to match one measured line of each element, which no shift depends on: Si 2p3/2 at 107.1 eV in SiH4 gas (our estimate from the 107.3 eV that Ozaki et al., 2016 give for Si 2p, which we take for the doublet's centre); I 3d5/2 at 627.56 eV in HI gas (as given by Beach, 1985); Ti 2p3/2 at 453.8 eV from the Fermi level in titanium (as given by the X-Ray Data Booklet), with HSE06 made to match r²SCAN on TiCl4 gas instead; F 1s at 694.31 eV in HF gas (as given by Beach, 1985); O 1s at 539.9 eV in H2O gas (as given by Ozaki et al., 2016). ", "known_errors": "Our lab check was on OH, water and small molecules on oxides, half of them on TiO₂. r²SCAN missed 14 measured shifts between two lines of one element in one sample by 0.30 eV on average, or 11% of their mean size (HSE06 by 0.31 eV and PBEsol by 0.29 eV), and by 1.1 at most, and had the right sign in 14 of the 14 of 0.2 eV or more. It missed 4 distances between lines of unlike elements by 0.34 eV on average, or 0.16% (HSE06 by 0.26 eV and PBEsol by 0.53 eV), and by 0.5 at most. That met our own marks. It had no case like this one, with such a species on this sort of substrate, so these values' errors may be larger. A transition metal's own line in a compound is less sure: r²SCAN missed 6 measured shifts of Ti, Cr, Fe and Co between gases by 0.45 eV on average, or 18% (HSE06 by 0.30 eV). The scale of Ti is set in a metallic crystal, and carries over to other materials less well. On such scales r²SCAN's binding energies of gases were off from measurements by -0.1 to +0.1 eV for Sn, -1.2 to -0.3 eV for Ti, -1.1 to -0.3 eV for Cr, +0.3 to +0.4 eV for Fe and +0.2 to +0.9 eV for Co (at most 0.3%), and no other element was tested. A distance between such a line and another element's has that error too, and shifts between like compounds should be surer. On the molecules by which we chose the PAW files, r²SCAN's shifts differed on average from those of all-electron PySCF, whose whole core relaxes, by 0.18 eV for Si (7%; 6 molecules; 0.11 eV in the final-state part alone), 0.05 eV for I (1%; 3 molecules; 0.32 eV in the final-state part alone), 0.09 eV for Ti (3%; 3 molecules; 0.10 eV in the final-state part alone), 0.03 eV for F (3%; 8 molecules; 0.01 eV in the final-state part alone) and 0.03 eV for O (2%; 8 molecules; 0.05 eV in the final-state part alone). In tests on a few insulators and semiconductors, a line moved by 0.03 eV on average and 0.16 at most with the holes twice as far apart, at the same coverage (21 holes, in PBEsol); by 0.03 eV on average and 0.10 at most with a thicker slab (9 holes, in PBEsol); by 0.01 eV on average and 0.08 at most with a finer k-mesh (15 holes, in PBEsol); by 0.03 eV on average and 0.13 at most with a cutoff of 600 eV and exact projectors (9 holes, in r²SCAN). Between our thin slabs of one compound, the distance of the substrate's own lines from each other varies by up to about 0.4 eV (0.7 in SrTiO₃). No shift of a surface species from a free molecule was checked against measurements, and such a one also has the error of the face's vacuum level. The lines are for this coverage, and include the field of the species in the other cells. In three PBEsol tests outside metals, a quarter of the coverage moved a line by 0.14 to 0.37 eV, or 14 to 27% of the species' change to the vacuum level. A line also depends on its structure: bonds 0.02 Å shorter moved one molecule's Hf 4f by 0.22 eV.", "substrate": {"about": "Its own lines are of a hole on one atom near the clean slab's middle, which is only 8 Å under its outermost atoms, moved by their initial-state shifts to the mean of that element's atoms there.", "binding_energy_eV": {"Ti 2p3/2": {"r²SCAN": 465.16, "HSE06": 465.6, "PBEsol": 464.58}, "O 1s": {"r²SCAN": 537.34, "HSE06": 537.54, "PBEsol": 537.26}}, "electronic_permittivity_in_the_slab's_middle_in_r²SCAN": 6.1, "change_of_the_vacuum_level_from_the_clean_face's_in_r²SCAN_eV": -0.49}, "lines": [{"line": "Si 2p3/2", "atom": "Si1", "which_is": "Si in H2ISi, bonded to 2 H and I, and to F of the surface", "atoms_like_it_with_itself": 1, "bond_lengths_ang": {"H": [1.47, 1.47], "I": [2.43], "surface F": [1.59]}, "height_over_the_clean_face's_outermost_heavy_atom_ang": 2.3, "binding_energy_eV": {"r²SCAN": 108.09, "HSE06": 108.18, "PBEsol": 107.93}, "shifts": [{"from": "free SiH2I2's Si bonded to 2 H and 2 I", "eV": {"r²SCAN": 0.06, "HSE06": 0.1, "PBEsol": -0.04}, "initial-state_part_in_r²SCAN_eV": 0.42, "final-state_part_in_r²SCAN_eV": -0.36}], "in_r²SCAN": {"bader_charge_without_and_with_the_hole_e": [2.7, 1.76], "species'_gain_of_bader_electrons_with_the_hole": 0.23, "correction_for_the_hole's_images_already_included_eV": 3.99}}, {"line": "I 3d5/2", "atom": "I2", "which_is": "I, bonded to Ti of the surface", "atoms_like_it_with_itself": 1, "bond_lengths_ang": {"surface Ti": [2.58]}, "height_over_the_clean_face's_outermost_heavy_atom_ang": 0.8, "binding_energy_eV": {"r²SCAN": 625.65, "HSE06": 625.77, "PBEsol": 625.62}, "shifts": [{"from": "free SiH2I2's I bonded to Si", "eV": {"r²SCAN": -0.99, "HSE06": -0.88, "PBEsol": -1.03}, "initial-state_part_in_r²SCAN_eV": 0.89, "final-state_part_in_r²SCAN_eV": -1.88}], "in_r²SCAN": {"bader_charge_without_and_with_the_hole_e": [-0.3, 0.21], "species'_gain_of_bader_electrons_with_the_hole": 0.45, "correction_for_the_hole's_images_already_included_eV": 3.5}}, {"line": "I 3d5/2", "atom": "I3", "which_is": "I in H2ISi, bonded to Si", "atoms_like_it_with_itself": 1, "bond_lengths_ang": {"Si": [2.43]}, "height_over_the_clean_face's_outermost_heavy_atom_ang": 2.0, "binding_energy_eV": {"r²SCAN": 626.13, "HSE06": 626.17, "PBEsol": 626.1}, "shifts": [{"from": "free SiH2I2's I bonded to Si", "eV": {"r²SCAN": -0.51, "HSE06": -0.47, "PBEsol": -0.55}, "initial-state_part_in_r²SCAN_eV": 0.35, "final-state_part_in_r²SCAN_eV": -0.86}], "in_r²SCAN": {"bader_charge_without_and_with_the_hole_e": [-0.55, 0.16], "species'_gain_of_bader_electrons_with_the_hole": 0.15, "correction_for_the_hole's_images_already_included_eV": 3.95}}, {"line": "Ti 2p3/2", "atom": "Ti4", "which_is": "surface Ti bonded to 4 O and F, and to I of the species", "atoms_like_it_with_itself": 1, "bond_lengths_ang": {"O": [1.93, 1.93, 1.97, 2.08], "F": [2.0], "species I": [2.58]}, "height_over_the_clean_face's_outermost_heavy_atom_ang": -1.7, "doubt": "Its energy was slow to settle, probably as electrons drifted into a level that the hole pulls down. So every functional's value may include some or all of that transfer, and a measured line may be split, or lie higher. ", "binding_energy_eV": {"r²SCAN": 464.72, "HSE06": 465.04, "PBEsol": 464.37}, "shifts": [{"from": "the substrate's own line", "eV": {"r²SCAN": -0.44, "HSE06": -0.56, "PBEsol": -0.2}, "initial-state_part_in_r²SCAN_eV": -0.25, "final-state_part_in_r²SCAN_eV": -0.19}], "in_r²SCAN": {"bader_charge_without_and_with_the_hole_e": [2.19, 1.93], "correction_for_the_hole's_images_already_included_eV": 3.61}}, {"line": "F 1s", "atom": "F5", "which_is": "surface F bonded to Si of the species", "atoms_like_it_with_itself": 1, "bond_lengths_ang": {"species Si": [1.59]}, "height_over_the_clean_face's_outermost_heavy_atom_ang": 1.3, "binding_energy_eV": {"r²SCAN": 692.19, "HSE06": 692.16, "PBEsol": 692.1}, "in_r²SCAN": {"bader_charge_without_and_with_the_hole_e": [-0.84, -0.02], "correction_for_the_hole's_images_already_included_eV": 3.87}}], "agreement_of_the_functionals": {"shifts_whose_sign_they_agree_on": 3, "shifts_whose_sign_they_disagree_on": 0, "other_shifts_within_0.1_eV_of_zero_in_one_or_more": 1, "their_mean_span": "0.18 eV, or 37% of the shifts' mean size"}, "clean_face's_top_atoms'_binding_energies_in_r²SCAN_eV": ["F bonded to Ti, 0.0 Å deep: 691.17", "Ti bonded to 2 F and 4 O, 1.7 Å deep: 465.72", "F bonded to 2 Ti, 1.1 Å deep: 691.94", "Ti bonded to 5 O and F, 2.8 Å deep: 465.37"], "structure": {"about": "In Å, with z along the outward normal. The atoms with lines are numbered, and the rest of the species and the slab's nearest atoms follow.", "cell_ang": [[11.325, 0.0, 0.0], [0.0, 10.247, 0.0], [0.0, 0.0, 29.0]], "atoms": ["Si1 0.00 0.00 0.00", "I2 5.97 1.74 -1.51", "I3 2.20 -0.99 -0.30", "Ti4 5.97 2.41 -4.00", "F5 -1.04 -0.67 -1.01", "H 0.09 1.44 -0.30", "H -0.46 -0.28 1.37", "O 7.86 2.14 -4.30", "O 4.09 2.14 -4.30", "O 5.98 0.63 -4.82", "F 5.97 4.33 -3.43", "O 5.97 3.57 -5.72", "F 9.71 2.01 -2.31", "F 0.33 -0.81 -3.43", "F 2.22 2.02 -2.31", "Ti 4.09 0.29 -5.07", "Ti 7.86 0.29 -5.07", "F 0.28 -3.17 -2.32", "Ti 5.98 5.42 -5.07", "F 7.86 -0.80 -3.42", "F 4.12 -3.14 -2.31"]}, "run_times": ["the ground state of a slab in VASP, in PBEsol and then r²SCAN and then HSE06, with its answer to a field (161 atoms): 6,191 s on 16 vCPUs (AMD EPYC).", "a core hole of a slab in VASP, in PBEsol and then r²SCAN and then HSE06, 5 runs (161 atoms): 3,056 to 3,916 s each on 16 vCPUs (AMD EPYC, Intel Xeon)."]}